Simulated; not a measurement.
{"formula": "LiB3O5", "space_group": "Pna2_1", "property": "relaxed structure and ground state", "method": {"name": "r²SCANh", "program": "dft", "in_general": "The crystal is relaxed with density functional theory in a plane-wave PAW code, using r²SCANh, a hybrid of r²SCAN with a tenth of exact exchange, with spin. DFT starts from a learned potential's guess (PET-MAD or PET-OMat) where that lies near the starting structure, and from the starting structure too where the guess goes far. A few collinear magnetic orders are tried wherever a moment survives, and the relaxation keeps the starting symmetry unless such an order lowers it. All this is at 0 K, for perfectly ordered crystals, without zero-point energy, spin–orbit coupling, a Hubbard U or long-range dispersion forces. Here r²SCAN relaxes each crystal first and searches its magnetic orders. r²SCANh then relaxes it again on a coarser k-mesh, and its energy is corrected to the usual mesh by the change that r²SCAN shows between the two. That leaves an error of about 2 meV per atom in an insulator, and up to 20 in a metal. Where both functionals give a crystal no moments and a gap of over 0.15 eV, and r²SCAN shows that the coarser mesh displaces its structure, that is corrected in the same way."}, "structure": {"cell": {"a": 8.364, "b": 7.33, "c": 5.176}, "sites": [["Li", "4a", 0.0826, 0.0684, 0], ["B", "4a", 0.0095, 0.6648, 0.1368], ["B", "4a", 0.1575, 0.7485, 0.7589], ["B", "4a", 0.1949, 0.4421, 0.9405], ["O", "4a", 0.059, 0.7985, 0.9629], ["O", "4a", 0.0854, 0.5033, 0.141], ["O", "4a", 0.1163, 0.2941, 0.7933], ["O", "4a", 0.1601, 0.8731, 0.5634], ["O", "4a", 0.2404, 0.59, 0.7596]], "relaxed_in": "r²SCANh", "starting_structure": "a measured one from the Crystallography Open Database", "before_relaxation": {"space_group": "Pna2_1", "cell": {"a": 8.444, "b": 7.378, "c": 5.142}, "sites": [["Li", "4a", 0.0872, 0.0667, 0], ["B", "4a", 0.0097, 0.6643, 0.1448], ["B", "4a", 0.1571, 0.7485, 0.7651], ["B", "4a", 0.1943, 0.4432, 0.9481], ["O", "4a", 0.0581, 0.7978, 0.9694], ["O", "4a", 0.0865, 0.5044, 0.152], ["O", "4a", 0.1161, 0.2954, 0.8008], ["O", "4a", 0.1613, 0.8748, 0.5707], ["O", "4a", 0.2388, 0.5903, 0.7646]]}}, "values": {"volume_Å3_per_atom": 8.81, "density_g_per_cm3": 2.5, "formation_energy_eV_per_atom": -2.61, "band_gap_eV": 8.12, "least_direct_gap_eV": 8.12, "magnetic_order": "none"}, "measured": ["Measured at 293 K: a = 8.444 Å, b = 7.378 Å and c = 5.142 Å (Acta Crystallographica B, 1997; COD 2101954). The relaxed volume is 0.9% smaller. In the measured cell, the relaxed fractional coordinates put every atom within 0.06 Å of its measured place."], "notes_on_the_results": {"notes": ["Relaxed LiB₃O₅: space group Pna2_1, 36 atoms in the primitive cell, 8.81 Å³ per atom, 2.50 g/cm³", "Neighbours: Li has 4 O at 1.99 to 2.10 Å [LiO₄, with angles of 93 to 142°; 1 more O at 2.75 Å]. B1 and B2 have 3 O at 1.34 to 1.39 Å. B3 has 4 O (2 at 1.46 and 2 at 1.48 Å). O1, O3, O4 and O5 have 2 B at 1.35 to 1.48 Å (119 to 125° apart) and 1 Li at 1.99 to 2.10 Å. O2 has 2 B at 1.34 and 1.46 Å (124° apart). The shortest Li–Li distance is 3.10 Å.", "Formation energy: −2.610 eV per atom, from bcc Li (space group Im-3m), α-rhombohedral B (space group R-3m) and O₂ molecules.", "Magnetism: no moments.", "r²SCAN had relaxed the crystal to 8.88 Å³ per atom.", "Band gap (r²SCANh): 8.12 eV, direct, at Γ. On this structure r²SCAN's gap is 7.20 eV, and direct."]}, "run_times": {"this_calculation": ["The learned potential PET-MAD, first guess at the structure, which DFT may not use (36 atoms): 16 s on 4 vCPUs (Intel Xeon).", "r²SCAN single point, 3 runs (36 atoms): from 12 s (12 k-points) to 54 s (45 k-points, spin-polarised) on 4 vCPUs (Intel Xeon), summing to 1.8 min.", "r²SCAN single point (36 atoms, 120 k-points): 22 s on 16 vCPUs (AMD EPYC).", "r²SCAN relaxation (36 atoms, 45 k-points, 6 steps): 23 s on 16 vCPUs (AMD EPYC).", "r²SCANh relaxation (36 atoms, 12 k-points, 4 steps): 1.8 min on 16 vCPUs (AMD EPYC).", "r²SCAN single point with band energies (36 atoms, 36 k-points, bands at 64 k-points): 15 s on 16 vCPUs (AMD EPYC).", "r²SCAN single point with band energies (36 atoms, 36 k-points, bands at 9 k-points): 22 s on 4 vCPUs (AMD EPYC).", "r²SCANh single point with band energies (36 atoms, 24 k-points, bands at 1 k-point): 77 s on 16 vCPUs (Intel Xeon).", "Together these used 76 vCPU-minutes."]}}